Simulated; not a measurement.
{"formula": "Zr2Fe2Zn", "space_group": "Immm", "property": "plasma frequency and Fermi velocity", "method": {"name": "r²SCAN", "program": "The DFT code and BoltzTraP2 26.3.1", "known_error": "In our tests on 28 metals, its plasma frequencies missed the measured ones by 13% in the median and were mostly too high, most of all in the magnets Fe and FeSn, at 1.7 and 2.6 times the measured."}, "notes": ["BoltzTraP2 interpolated the bands from 3825 irreducible k-points. The sums over the Fermi surface are at 300 K, without spin–orbit coupling. The plasma frequency is Drude's, unscreened. All electrons are taken to have one mean free path λ, which isn't calculated. Correlations that make electrons heavier are left out.", "These are the figures of the magnetic order that is given, and can change much with that order.", "The remaining notes are on the crystal's structure and ground state.", "r²SCAN puts the magnetic metals Cr, Fe and Co too low in energy beside many of their compounds, so one that has been made can seem unstable, most of all where that element is among its competing phases.", "r²SCAN can give a metal moments that are too large, or that the real one lacks, and can choose the wrong order."], "structure": {"cell": {"a": 4.02, "b": 5.307, "c": 7.753}, "sites": [["Zr", "4i", 0, 0, 0.2952], ["Fe", "4g", 0, 0.2879, 0], ["Zn", "2b", 0, 0.5, 0.5]], "relaxed_in": "r²SCAN", "starting_structure": "a calculated one from the Alexandria database"}, "values": {"plasma_frequency_eV": 2.54, "rms_fermi_velocity_1e5_m_per_s": 2.2, "resistivity_times_mean_free_path_1e-16_ohm_m2": 19.1, "lowest_plasma_frequency_eV": 2.34, "highest_plasma_frequency_eV": 2.9, "resistivity_times_mean_free_path_along_best_axis_1e-16_ohm_m2": 15.7, "resistivity_times_mean_free_path_along_worst_axis_1e-16_ohm_m2": 21.6}, "ground_state": {"method": "r²SCAN", "program": "dft", "energy_above_hull_meV_per_atom": 180, "magnetic_order": "antiferromagnetic"}, "notes_on_the_results": {"notes": ["The plasma frequency is 2.90 eV along a, 2.34 along c and 2.34 along b, with a root mean square of 2.54. On their own k-mesh, these sums have 0.84 states per eV and atom at the Fermi level.", "The resistivity times λ is 15.7 × 10⁻¹⁶ Ω m² along a, 21.1 along c and 21.6 along b, with a harmonic mean of 19.1."]}, "run_times": {"this_property": ["r²SCAN single point with band energies, 15 runs (10 atoms, 540 k-points, spin-polarised): from 14 s (bands at 96 k-points) to 34 s (bands at 320 k-points) on 16 vCPUs (AMD EPYC), summing to 6.8 min.", "BoltzTraP2, band interpolation and Boltzmann transport, 4 runs (10 atoms, 14 bands): from 4 s (96 irreducible k-points) to 14 s (1,404 irreducible k-points) on 4 vCPUs (AMD EPYC), summing to 29 s.", "BoltzTraP2, band interpolation and Boltzmann transport (10 atoms, 14 bands, 3,825 irreducible k-points): 51 s on 32 vCPUs (Intel Xeon).", "Together these used 2.3 vCPU-hours."]}}